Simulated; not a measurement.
{"formula": "NaLi2SbCl6", "space_group": "R3", "property": "refractive index and optical absorption", "method": {"name": "r²SCAN by independent particles, moved to HSE06's gap, without excitons, local fields, phonons or spin–orbit coupling", "program": "dft", "known_error": "In our tests on 54 crystals with direct gaps over 1.2 eV, it missed the refractive index measured below the gap by 3% on average, while Abbe numbers were about a quarter too high, and absorption near the edge was often only half the measured."}, "notes": ["If p, d or f levels of Sb form a band edge, spin–orbit coupling mixes them, which can shrink the spread between polarisations.", "The onsets rest on HSE06's gap, which is too narrow in such halides, and leave out excitons, which lower a real edge and so take back part of that error. In our tests on five, that gap lay from 1.5 eV under the measured edge of absorption to 0.3 above it.", "Coordinates of k are in the reciprocal axes of the conventional cell.", "The remaining notes are on the crystal's structure and ground state.", "The gap of a halide in r²SCAN is typically 25 to 35% too narrow, by our tests.", "With spin–orbit coupling a gap in r²SCAN is usually too narrow, so it needn't be nearer the real one than the gap without."], "caution": "Some of these results are doubtful; see the notes after them.", "structure": {"cell": {"a": 6.696, "c": 18.009}, "sites": [["Na", "3a", 0, 0, 0], ["Li", "3a", 0, 0, 0.1901], ["Li", "3a", 0, 0, 0.7173], ["Sb", "3a", 0, 0, 0.5125], ["Cl", "9b", 0.0383, 0.3445, 0.7736], ["Cl", "9b", 0.0545, 0.7051, 0.2689]], "relaxed_in": "r²SCAN", "starting_structure": "a calculated one from the Alexandria database"}, "values": {"refractive_index_at_long_wavelengths": 1.9, "electronic_permittivity": 3.6, "refractive_index_at_589_nm": 1.96, "refractive_index_at_589_nm_by_polarisation": {"across c": 1.98, "along c": 1.93}, "birefringence_at_long_wavelengths": 0.036, "birefringence_at_589_nm": 0.043, "abbe_number": 19, "onset_of_direct_absorption_at_1_per_μm_eV": 4.41, "onset_above_band_gap_eV": 0.01, "onset_of_direct_absorption_at_10_per_μm_eV": 4.56, "direct_absorption_at_589_nm_per_μm": 0, "efficiency_of_an_ideal_solar_cell_0.5_μm_thick_by_direct_absorption_percent": 0.0}, "ground_state": {"method": "r²SCAN", "program": "dft", "energy_above_hull_meV_per_atom": 28, "magnetic_order": "none"}, "notes_on_the_results": {"notes": ["Every transition is moved up by 0.57 eV, which makes the least direct gap 4.41 eV, as in HSE06. That is also its band gap, to within 0.02 eV.", "The transition across r²SCAN's least direct gap, at the zone-boundary point k = (0, 0, 1.5), is allowed: its Kane energy 2|p|²/m is 1.02 eV, as a mean over polarisations (0.00 across c and 3.1 along c).", "Some polarisation reaches 1 per μm at 4.41 eV, and at 4.54 eV all of them do, a spread of 0.13 eV. By axis, it is first reached at 4.54 eV across c and 4.41 eV along c.", "Up to 11 eV, the mean ε₂, smoothed by 0.1 eV, has peaks of 9.4 at 4.9 eV, 6.0 at 6.6 eV and 1.6 at 8.7 eV.", "Spin–orbit coupling, which is left out, narrows the least direct gap by 0.15 eV, and may move the onsets by as much."]}, "run_times": {"this_property": ["HSE06 single point with band energies (10 atoms, 25 k-points, bands at 5 k-points): 15 s on 16 vCPUs (AMD EPYC).", "r²SCAN single point with independent-particle optics (10 atoms, 98 k-points, 80 bands, k·p interpolation between the k-points): 51 s on 4 vCPUs (Intel Xeon).", "r²SCAN single point with independent-particle optics (10 atoms, 98 k-points, 1 k-point for the optics, 23 empty bands): 25 s on 4 vCPUs (Intel Xeon).", "Together these used 9.1 vCPU-minutes."]}}